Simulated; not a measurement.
{"formula": "AgCu2NbSe4", "space_group": "P-42m", "property": "lattice thermal conductivity", "of": {"temperature_K": 300}, "method": {"name": "the phonons' Boltzmann equation with three-phonon, four-phonon and isotope scattering, and wave-like tunnelling between branches, on forces from r²SCAN+rVV10", "program": "The DFT code, phono3py 4.13 and FourPhonon 1.3, with our own scripts for the force constants", "known_error": "In our test of r²SCAN near 300 K on 44 crystals that are bonded in three dimensions, it lay typically 13% above single crystals' measured values and 50% above polycrystals', and one in ten was off by a factor of 2."}, "notes": ["Ag and Cu are ordered here on sites with like surroundings, over which a real sample may mix them at random. The conductivity is the ordered model's. Scattering by disorder is left out, so the disordered alloy's may be several times lower, above all where it mixes unlike masses.", "The conductivity is a mean over directions, for the perfect lattice as it is at 0 K, whether or not that survives to this temperature.", "The force constants were fitted to the forces in 140 randomly displaced supercells, with Born charges found by perturbation theory with r²SCAN.", "The strongest bonds set the cubic forces' share, which says little of a loosely held atom.", "The carriers' medians are weighted by the heat that each mode carries, and that of the free path needn't be the product of the other two. These medians follow whichever modes still carry the heat, so more scattering can raise them.", "Branches are counted from the lowest at each wavevector.", "The phonons' mesh has 1,331 wavevectors, and a listed mode's share of the heat is that of all its equivalent wavevectors together. The modes nearest Γ also stand for the longer waves that the mesh misses, so their shares, and those of the lowest frequencies, depend on the mesh. The four-phonon rates are sampled at random, so the lifetime and share of a mode that is scattered mostly that way can be far off.", "Tunnelling between branches is in the conductivity, and is left out of the shares of the heat and of the medians.", "The grains' walls are taken to scatter every phonon. The values by axis within one grain include tunnelling.", "Wavevectors q are in the reciprocal axes of the conventional cell.", "The remaining notes are on the crystal's structure and ground state.", "r²SCAN+rVV10 puts Cu's and Ag's filled d levels too high, so such a compound's gap is typically 0.6 to 1.1 eV too narrow, and can close."], "caution": "Some of these results are doubtful; see the notes after them.", "structure": {"cell": {"a": 5.649, "c": 6.034}, "sites": [["Ag", "1a", 0, 0, 0], ["Cu", "2f", 0.5, 0, 0.5], ["Nb", "1c", 0, 0, 0.5], ["Se", "4n", 0.2566, 0.2566, 0.274]], "relaxed_in": "r²SCAN+rVV10", "starting_structure": "a calculated one, made by putting other elements into a structure from the Materials Project or the Crystallography Open Database and relaxing it with the learned potential PET-OMat"}, "values": {"conductivity_W_per_m_K": 4.0, "conductivity_by_axis_W_per_m_K": {"a": 4.5, "b": 4.5, "c": 3.1}, "isotopically_pure_conductivity_W_per_m_K": 4.1, "conductivity_in_100_nm_grains_W_per_m_K": 2.0, "conductivity_by_axis_within_one_100_nm_grain_W_per_m_K": {"a": 2.2, "b": 2.2, "c": 1.6}, "frequency_below_which_heat_is_carried_in_100_nm_grains_cm-1": {"50%": 34, "90%": 69}, "percent_of_heat_by_the_lowest_three_branches_in_100_nm_grains": 80, "lattice_thermal_diffusivity_mm2_per_s": 2.5, "isochoric_heat_capacity_MJ_per_m3_K": 1.63, "heat_carriers": {"median_free_path_nm": 110, "median_speed_km_per_s": 1.6, "median_lifetime_ps": 62, "percent_of_heat_capacity_that_carries_half_the_heat": 0.66}, "frequency_below_which_heat_is_carried_cm-1": {"50%": 26, "90%": 57}, "percent_of_heat_by_frequency_cm-1": {"0 to 10": 5, "10 to 20": 25, "20 to 30": 30, "30 to 40": 21, "40 to 50": 8, "50 to 60": 3, "60 to 70": 4, "70 to 80": 3, "over 80": 2}, "percent_of_heat_by_branch": {"1": 33, "2": 34, "3": 23, "4": 3, "5": 3, "6": 2, "7 to 24": 2}, "modes_that_carry_the_most_heat": [{"branch": 3, "at": "q = (1/11, 0, 1/11)", "equivalent_wavevectors": 8, "frequency_cm-1": 23, "speed_km_per_s": 3.0, "lifetime_ps": 84, "percent_of_heat": 4.0}, {"branch": 3, "at": "q = (1/11, 0, 0)", "equivalent_wavevectors": 4, "frequency_cm-1": 20, "speed_km_per_s": 3.6, "lifetime_ps": 94, "percent_of_heat": 3.7}, {"branch": 2, "at": "q = (1/11, 0, 0)", "equivalent_wavevectors": 4, "frequency_cm-1": 10, "speed_km_per_s": 1.8, "lifetime_ps": 320, "percent_of_heat": 3.4}, {"branch": 1, "at": "q = (1/11, 0, 1/11)", "equivalent_wavevectors": 8, "frequency_cm-1": 13, "speed_km_per_s": 1.7, "lifetime_ps": 190, "percent_of_heat": 2.9}, {"branch": 2, "at": "q = (1/11, 0, 1/11)", "equivalent_wavevectors": 8, "frequency_cm-1": 16, "speed_km_per_s": 2.2, "lifetime_ps": 110, "percent_of_heat": 2.8}, {"branch": 1, "at": "q = (1/11, 0, 0)", "equivalent_wavevectors": 4, "frequency_cm-1": 8, "speed_km_per_s": 1.4, "lifetime_ps": 450, "percent_of_heat": 2.8}, {"branch": 3, "at": "q = (1/11, 1/11, 1/11)", "equivalent_wavevectors": 8, "frequency_cm-1": 28, "speed_km_per_s": 2.9, "lifetime_ps": 62, "percent_of_heat": 2.4}, {"branch": 1, "at": "q = (1/11, 1/11, 1/11)", "equivalent_wavevectors": 8, "frequency_cm-1": 18, "speed_km_per_s": 2.1, "lifetime_ps": 100, "percent_of_heat": 2.2}], "heat_capacity_weighted_anharmonic_linewidth_percent_of_frequency": 2.0, "cubic_forces_at_classical_thermal_displacements_percent_of_harmonic": 20, "four_phonon_percent_of_heat_carrying_phonons_scattering": 17, "tunnelling_percent_of_conductivity": 1}, "ground_state": {"method": "r²SCAN+rVV10", "program": "dft", "energy_above_hull_meV_per_atom": 0, "magnetic_order": "none"}, "notes_on_the_results": {"notes": ["The conductivity would be 22% higher without four-phonon scattering, and 1% lower in the relaxation-time approximation.", "Our own correction for the longest sound waves, which phono3py's mesh samples poorly, gives 13% of the conductivity.", "By the fitted force constants, the lowest optical mode at Γ is 54 cm⁻¹, moving the atoms mostly perpendicular to c, with 51% of its kinetic energy on Ag, 29% on Se and 19% on Cu; and the lowest mode of the waves that double the cell, at R, is 24 cm⁻¹, with 49% of its kinetic energy on Ag, 37% on Se and 13% on Cu. Under 40 cm⁻¹ the fit can be off by tens of cm⁻¹, and can hide a weak instability. A mode can be low because its atoms are heavy, so these shares needn't show which atom is held most loosely.", "A separate calculation of its harmonic spectrum, by frozen waves, found no imaginary mode at its own wavevectors."]}, "run_times": {"this_property": ["Drawing of randomly displaced supercells: 1 s on 4 vCPUs (Intel Xeon).", "r²SCAN+rVV10 single point, 94 runs: from 8 s (32 atoms, 2×2×2 k-mesh) to 22 s (40 atoms, 16 k-points) on 16 vCPUs (AMD EPYC), summing to 19 min.", "r²SCAN+rVV10 single point, 50 runs: from 16 s (24 atoms, 9 k-points) to 27 s (40 atoms, 4 k-points) on 4 vCPUs (AMD EPYC), summing to 19 min.", "r²SCAN DFPT permittivity and Born charges with their ground state (8 atoms, 5×5×5 k-mesh, further k-points of its own for the field's response): 19 s on 16 vCPUs (AMD EPYC).", "phono3py and FourPhonon, phonon Boltzmann transport with three-phonon scattering and randomly sampled four-phonon processes, after a fit of force constants to given forces (8 atoms, 1,331 three-phonon q-points): 2.8 min on 16 vCPUs (AMD EPYC).", "Together these used 7.2 vCPU-hours."]}}